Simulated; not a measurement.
{"material": "amorphous Al₆₁Sr₃₉ oxide", "family": "silicate glasses and oxynitrides", "design": {"base": "Al", "second": "Sr", "second_percent": 39, "third": null, "third_percent": 0, "fourth": null, "fourth_percent": 0, "nitrogen": 0}, "nominal_atomic_percent": {"Al": 26.46, "O": 56.62, "Sr": 16.92}, "method": "One cell of this glass, which learned potentials quenched from the melt and DFT then relaxed. One cell's values scatter about the glass's. Springs kept the hot anions from pairing. So fast a quench leaves more disorder than a real glass has, and the composition may really crystallise or unmix. VASP then calculated the cells in r²SCAN+rVV10 at one k-point, without spin. A cell counts as relaxed if no force is over 0.15 eV/Å. A learned potential proposes how the ions follow a strain or a field, and directions in which it slides are pinned. That can leave one cell's modulus a fifth too high. The moduli are Voigt's averages, an upper bound. Neighbours are counted within 1.32 times the cation's usual distance to its three nearest anions, and their means are over the cations. The mean bond length averages each kind of bond's median. The formation energy is from the elements' crystals and molecules, whose runs had their own cutoff and k-meshes, with no correction. The electrons' responses are plain r²SCAN's. The spectrum is of independent electrons on a finer mesh, with the empty bands raised by HSE06's shift. Tauc's line is fitted where α is 30,000 to 200,000 per cm, and no gap is given where it ends well below the cells' lowest transitions. The index is at 633 nm, from ε∞ in a finite field, with that spectrum's dispersion.", "check_against_measurements": {"summary": "Against measurements on dense films and bulk glasses of oxides and oxynitrides, this method's mean error, and its root-mean-square error in a change, were: density 1% low and 5% (45 cases); Young's modulus 18% low and 21% (29 cases); index 1% high and 3% (34 cases); dielectric constant κ 3% low and 37% (76 cases); Tauc gap 13% low and 23% (31 cases, and 1 with no value). Over amorphous materials of all sorts, they were 1% high and 2% for 50 bond lengths, and 1% high and 13% for 53 coordination numbers. No formation energy or thermal conductivity was compared.", "properties": {"density": {"bar": "met", "least_change_taken_as_resolved": "12%"}, "Young's modulus": {"bar": "missed, with an error in a change of 21% (23% among films), against a bar of 11% and 64% for predicting no change", "least_change_taken_as_resolved": "26%"}, "refractive index": {"bar": "missed, with an error in a change of 4.1% among films, against a bar of 3.5% and 19% for predicting no change", "least_change_taken_as_resolved": "7%"}, "dielectric constant κ": {"bar": "missed, with an error in a change of 37% (45% among films), against a bar of 15% and 90% for predicting no change", "least_change_taken_as_resolved": "45%"}, "Tauc gap": {"bar": "missed, with an error in a change of 23%, against a bar of 9% and 39% for predicting no change", "least_change_taken_as_resolved": "26%"}, "mean bond length": {"bar": "missed, with an error in a change of 2.7% among films, against a bar of 2% and 22% for predicting no change", "least_change_taken_as_resolved": "4%"}, "mean coordination number": {"bar": "missed, with an error in a change of 13% (15% among films), against a bar of 10% and 69% for predicting no change", "least_change_taken_as_resolved": "17%"}}}, "atoms_in_the_cell": {"Al": 26, "O": 56, "Sr": 17}, "density_g_per_cm3": 3.626, "youngs_modulus_gpa": 100.428, "mean_coordination": 5.047, "mean_bond_length_angstrom": 2.201, "formation_energy_ev_per_atom": -3.281, "static_dielectric_constant": 10.184, "refractive_index": 1.684, "tauc_gap_ev": 5.361, "bulk_modulus_gpa": 75.036, "shear_modulus_gpa": 39.324, "electronic_dielectric_constant": 2.782, "hse06_gap_between_levels_at_gamma_ev": 4.958, "failures": [], "structure_from_the_learned_potential": {"cubic_cell_side_angstrom": 11.239, "positions_angstrom": {"Al": [[2.853, 8.166, 10.928], [4.206, 11.072, 6.937], [5.177, 6.905, 8.615], [2.657, 10.96, 1.629], [8.617, 9.327, 5.28], [1.627, 5.6, 4.111], [3.931, 1.309, 3.848], [7.09, 7.91, 2.952], [9.521, 0.942, 4.239], [8.581, 3.379, 0.658], [2.172, 3.085, 5.693], [10.993, 7.35, 10.188], [7.224, 4.516, 9.18], [6.562, 9.494, 7.6], [10.171, 5.323, 8.041], [5.381, 1.842, 9.084], [8.796, 0.431, 1.257], [2.612, 5.315, 1.188], [7.893, 8.212, 9.4], [8.95, 8.516, 0.671], [0.015, 7.49, 5.781], [11.203, 2.345, 7.945], [0.136, 4.237, 10.692], [10.53, 3.776, 5.428], [4.196, 5.434, 5.991], [7.086, 1.902, 3.001]], "O": [[1.784, 4.679, 11.05], [11.237, 6.338, 7.099], [7.857, 1.44, 4.521], [3.568, 3.841, 6.387], [7.134, 6.22, 2.663], [5.393, 0.916, 7.588], [9.406, 4.841, 4.712], [5.704, 5.418, 9.315], [7.702, 4.449, 10.855], [6.724, 7.699, 8.082], [6.766, 2.916, 8.576], [7.19, 0.408, 2.065], [0.468, 2.973, 9.51], [10.52, 0.781, 8.207], [9.588, 8.006, 5.774], [9.642, 8.124, 9.274], [10.329, 3.698, 7.218], [8.413, 5.35, 8.157], [10.674, 2.116, 4.804], [10.284, 3.995, 0.844], [9.122, 10.219, 0.367], [7.229, 9.862, 9.207], [3.81, 2.442, 9.544], [4.278, 7.825, 9.857], [1.439, 2.19, 6.99], [1.54, 4.924, 2.524], [3.98, 6.45, 7.404], [5.912, 0.984, 10.49], [4.207, 4.597, 1.333], [8.689, 8.413, 2.407], [5.848, 5.061, 5.621], [9.982, 0.722, 2.532], [7.876, 10.124, 6.646], [7.53, 7.878, 11.07], [9.818, 10.527, 4.781], [2.026, 1.163, 0.875], [1.373, 8.031, 9.917], [0.593, 7.028, 4.158], [7.214, 8.517, 4.607], [1.842, 10.194, 2.984], [4.967, 9.486, 6.951], [5.618, 8.683, 2.392], [4.049, 0.218, 5.213], [10.465, 7.605, 0.615], [0.881, 8.955, 6.232], [10.82, 5.615, 9.694], [2.657, 10.854, 7.678], [5.448, 2.233, 3.684], [3.121, 9.787, 0.369], [3.31, 6.042, 4.553], [2.896, 7.062, 1.059], [1.005, 4.317, 5.162], [2.464, 2.169, 4.197], [4.147, 0.329, 2.398], [7.619, 3.31, 2.159], [8.86, 1.751, 0.129]], "Sr": [[2.79, 4.379, 8.791], [1.339, 0.032, 5.529], [5.822, 10.053, 0.221], [6.308, 2.692, 6.16], [10.284, 9.77, 7.651], [1.935, 0.844, 9.656], [4.377, 2.276, 0.684], [10.889, 9.451, 2.726], [2.611, 8.444, 7.747], [5.546, 4.665, 3.296], [0.618, 2.506, 2.372], [7.849, 6.283, 5.925], [9.672, 5.849, 2.551], [6.022, 10.52, 4.038], [8.235, 0.857, 9.304], [3.31, 8.212, 3.128], [5.919, 6.131, 0.41]]}}, "structure_relaxed_by_dft": {"cubic_cell_side_angstrom": 11.223, "positions_angstrom": {"Al": [[2.784, 8.164, 10.926], [4.233, 11.032, 6.891], [5.088, 6.814, 8.647], [2.622, 10.958, 1.641], [8.693, 9.201, 5.112], [1.795, 5.483, 4.108], [3.907, 1.362, 3.85], [7.062, 8.001, 2.885], [9.507, 0.951, 4.286], [8.571, 3.455, 0.711], [2.229, 3.067, 5.748], [10.922, 7.363, 10.244], [7.124, 4.474, 9.222], [6.596, 9.293, 7.499], [10.046, 5.343, 8.055], [5.375, 1.772, 9.087], [8.767, 0.457, 1.271], [2.628, 5.297, 1.198], [7.818, 8.223, 9.389], [8.897, 8.67, 0.599], [11.22, 7.467, 5.569], [11.196, 2.36, 7.971], [0.149, 4.271, 10.68], [10.576, 3.784, 5.448], [4.299, 5.379, 5.997], [7.08, 1.935, 3.038]], "O": [[1.802, 4.71, 11.019], [10.678, 6.527, 6.944], [7.836, 1.436, 4.562], [3.68, 3.774, 6.399], [7.247, 6.315, 2.614], [5.397, 0.894, 7.566], [9.441, 4.795, 4.687], [5.55, 5.309, 9.359], [7.629, 4.477, 10.893], [6.624, 7.576, 8.159], [6.738, 2.865, 8.621], [7.158, 0.467, 2.068], [0.46, 2.967, 9.543], [10.498, 0.792, 8.188], [9.736, 7.866, 4.715], [9.566, 8.124, 9.364], [10.376, 3.749, 7.239], [8.309, 5.277, 8.192], [10.693, 2.119, 4.83], [10.271, 4.093, 0.85], [9.036, 10.357, 0.155], [7.128, 9.848, 9.095], [3.798, 2.353, 9.556], [4.177, 7.789, 9.832], [1.47, 2.19, 7.042], [1.592, 4.807, 2.535], [3.936, 6.41, 7.376], [5.905, 0.953, 10.515], [4.241, 4.626, 1.358], [8.509, 8.807, 2.299], [5.974, 5.086, 5.67], [9.943, 0.663, 2.58], [8.193, 9.345, 6.773], [7.449, 7.96, 11.067], [9.795, 10.564, 4.921], [2.004, 1.182, 0.883], [1.299, 8.069, 9.904], [0.951, 7.003, 4.153], [7.144, 8.585, 4.554], [1.813, 10.208, 3.011], [5.054, 9.477, 6.759], [5.508, 8.633, 2.35], [4.006, 0.251, 5.198], [10.391, 7.69, 0.684], [0.801, 8.905, 6.188], [10.819, 5.647, 9.651], [2.691, 10.776, 7.654], [5.431, 2.274, 3.689], [3.066, 9.793, 0.359], [3.487, 5.887, 4.495], [2.822, 7.06, 1.073], [1.083, 4.352, 5.272], [2.434, 2.197, 4.216], [4.111, 0.369, 2.399], [7.645, 3.356, 2.233], [8.88, 1.831, 0.204]], "Sr": [[2.868, 4.305, 8.818], [1.317, 0.044, 5.519], [5.744, 10.014, 0.191], [6.329, 2.71, 6.198], [10.37, 9.719, 7.752], [1.919, 0.806, 9.67], [4.395, 2.285, 0.714], [10.859, 9.34, 2.859], [2.58, 8.414, 7.71], [5.663, 4.729, 3.31], [0.572, 2.476, 2.354], [7.98, 6.338, 5.928], [9.701, 5.929, 2.623], [5.923, 10.52, 3.933], [8.25, 0.805, 9.417], [3.223, 8.167, 3.179], [5.9, 6.176, 0.441]]}}, "run_times": ["melt and quench on the learned potential PET-MAD-S 1.6 (with VASP's single points, to correct its pressure), 6 runs (97 to 99 atoms): 4,377 to 9,338 s each on 4 vCPUs (AMD EPYC, Intel Xeon).", "r²SCAN+rVV10 relaxation in VASP, 6 runs (97 to 99 atoms): 189 to 1,262 s each on 16 vCPUs (AMD EPYC, Intel Xeon).", "r²SCAN response to a field in VASP, 4 runs (97 to 99 atoms): 891 to 1,604 s each on 16 vCPUs (AMD EPYC, Intel Xeon).", "r²SCAN+rVV10 force constants in VASP, 4 runs (97 to 99 atoms): 575 to 1,040 s each on 16 vCPUs (AMD EPYC, Intel Xeon).", "r²SCAN+rVV10 elastic constants in VASP, 6 runs (97 to 99 atoms): 703 to 1,430 s each on 16 vCPUs (AMD EPYC).", "HSE06 levels in VASP, 4 runs (97 to 99 atoms): 146 to 243 s each on 16 vCPUs (AMD EPYC, Intel Xeon).", "r²SCAN optical spectrum in VASP, 4 runs (97 to 99 atoms): 441 to 863 s each on 16 vCPUs (AMD EPYC, Intel Xeon)."]}